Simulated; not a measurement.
{"material": "Pm-3n Nb₃Pt(100) on I4/mmm In(001)", "family": "joints between two conductors", "design": {"substrate": "In", "film": "Nb3Pt", "fit": 1}, "method": "One abrupt interface between two stoichiometric slabs in vacuum, at 0 K, with the film strained to the substrate. Indices are on the axes of each space group's standard setting. Each crystal was relaxed beforehand in r²SCAN+rVV10 in VASP. The learned potential PET-MAD ranked its faces and endings, and with D3 chose the arrangement, and but for magnetic metals and some other magnets set the film's thinning and inner displacements and each slab's far face, which DFT holds as they are. r²SCAN+rVV10 in our DFT code (PAW, 480 eV, dipole correction) relaxed up to 6 Å on each side of the interface, and the same atoms of each slab alone, for up to three pairs of endings. The values are those of the pair with the highest work of separation less the cost of its two cuts, which is the potential's less what the bare slabs gain in DFT.", "check_against_measurements": {"summary": "The works were compared with published values for 30 pairs. The 6 pairs of solid elements, whose values rest on estimated surface energies, were 0.27 J/m² off (root mean square), but the 24 of a metal on a carbide, nitride or boride, mostly measured as liquid drops and then raised by 28% (the median by which the solid metals' calculated surface energies exceed their liquids' measured surface tensions), were 1.3 J/m² too high on average, and their differences hardly beat predicting none (1.15 against 1.26 J/m²). The work functions of 41 faces, nearly all of elements, were 0.31 eV off, and 0.11 eV too low on average. Works between other compounds, and the distance, are unchecked. About a fifth of the library was added after this comparison: most of its magnets, ordered alloys and semimetals, every crystal of over 24 atoms, and those with Pr, Nd or a noble gas.", "properties": {"work of separation": {"bar": "missed, with an error in a change of 1.18 J/m², against a bar of 0.45 and 1.44 for predicting no change", "least_change_taken_as_resolved": "1.45 J/m²"}, "contact potential": {"bar": "missed, with an error in a change of 0.41 eV, against a bar of 0.30 and 0.82 for predicting no change", "least_change_taken_as_resolved": "0.45 eV"}}}, "warnings": ["Nothing tests how far the two crystals would react in time, or whether this interface could be grown. Other faces, endings or oxygen contents can give very different values."], "caution": "Some of these results are doubtful; see the notes after them.", "substrate": {"formula": "In", "space_group": "I4/mmm", "face": "(001)", "cells_in_the_ending": 1, "outer_planes_before_relaxing": "In, In at 2.4 Å", "bare_work_function_eV": 4.01}, "film": {"formula": "Nb3Pt", "space_group": "Pm-3n", "face": "(100)", "cells_in_the_ending": 1, "outer_planes_before_relaxing": "Nb, Nb₂Pt at 1.3 Å, Nb at 2.6 Å", "on_the_relaxed_bare_face": "each element's outermost atom lies at a depth of 0.0 Å for Nb and 1.1 Å for Pt", "note": "The lattice lengths are the unstrained crystal's, and the bare levels the strained film's.", "bare_work_function_eV": 3.89}, "fit": "2 cells of Nb₃Pt(100) on 5 of In(001), with [01-1] along [120], in 54.7 Å² and 65 atoms; the film is strained by +1.4% and +1.4% in the plane and −0.8% along its normal", "values": {"work_of_separation_J_per_m2": 2.86, "shortest_distance_across_A": 2.69, "contact_potential_eV": -0.12}, "standard_errors": {"work_of_separation_J_per_m2": 0.04, "contact_potential_eV": 0.27, "shortest_distance_across_A": 0.06}, "definitions": {"work_of_separation_J_per_m2": "The energy to part the interface into two relaxed slabs, with the film still strained.", "shortest_distance_across_A": "The shortest distance between an atom of the substrate and one of the film.", "contact_potential_eV": "The film's work function less the substrate's, on the bare faces that join.", "standard_errors": "Rough allowances for tied endings, a field in a slab, charge in r²SCAN's bands or a semimetal's gap on the k-mesh. They aren't statistical, and leave out the method's own error."}, "search": ["the learned potential PET-MAD, with D3's dispersion, relaxed 32 placings of 2 pairs of endings, and has a work of separation of 2.98 J/m² for this one", "Nb₃Pt ends, before relaxing and in one cell of its face, in Nb, Nb₂Pt at 1.3 Å, Nb at 2.6 Å"], "other_endings": ["in the same DFT with Nb₃Pt ending in Nb₂Pt, Nb at 1.3 Å, Nb₂Pt at 2.6 Å, which ranks 0.08 J/m² behind: contact potential +0.42 eV and work of separation 2.78 J/m², with a bare work function of 4.43 eV for Nb₃Pt and Pt–In nearest across (its joined cell's furthest atom, of In, moved 1.64 Å; less sure, for a rearranged joined cell and a slab that may have changed form)", "another pair of endings ties with the first, in this ranking or in the potential's alone, so its values could have come first"], "bonding": "shortest distance across 2.69 Å (Pt–In, the film's atom first); contacts within 1.17 times their covalent radii and 0.7 Å of both atoms' shortest: Pt–In 5.5 per nm² at 2.69–2.97 Å, Nb–In 36.6 per nm² at 2.94–3.28 Å", "structure": {"cell_A": [[3.307, 6.614, 0.0], [-6.614, 3.307, 0.0], [0.0, 0.0, 35.84]], "symbols": "In In In In In In In In In In In In In In In In In In In In In In In In In Nb Nb Pt Nb Nb Nb Pt Nb Nb Nb Pt Nb Nb Nb Pt Nb Nb Nb Pt Nb Nb Nb Pt Nb Nb Nb Pt Nb Nb Nb Pt Nb Nb Nb Pt Nb Nb Nb Pt Nb", "substrate_atoms": 25, "positions_from_the_learned_potential_A": [[-3.31, 3.31, 6.86], [-1.65, 4.96, 9.22], [-3.31, 3.31, 11.58], [-2.03, 4.05, 14.35], [-2.94, 2.17, 16.56], [-3.31, 6.61, 6.86], [-1.65, 8.26, 9.22], [-3.31, 6.61, 11.58], [-1.64, 8.15, 13.68], [-2.58, 7.77, 16.48], [-3.31, 9.92, 6.86], [-4.96, 4.96, 9.22], [0.0, 0.0, 11.58], [-4.76, 5.2, 13.77], [-5.52, 4.03, 16.29], [0.0, 3.31, 6.86], [1.65, 4.96, 9.22], [0.0, 3.31, 11.58], [1.28, 4.96, 13.88], [1.39, 3.57, 16.59], [0.0, 6.61, 6.86], [-1.65, 1.65, 9.22], [0.0, 6.61, 11.58], [-1.18, 1.11, 14.4], [-0.54, 5.72, 16.21], [-0.17, 4.47, 28.97], [0.66, 1.96, 28.98], [-3.92, 7.31, 28.91], [1.99, 6.54, 27.99], [1.59, 3.66, 26.51], [-2.53, 7.8, 26.53], [-0.46, 5.74, 26.52], [2.01, 6.56, 25.35], [-0.06, 4.49, 24.02], [0.77, 2.02, 24.02], [-3.78, 7.39, 24.02], [2.02, 6.55, 22.77], [1.59, 3.66, 21.47], [-2.53, 7.79, 21.46], [-0.47, 5.74, 21.46], [2.0, 6.54, 20.2], [-0.12, 4.48, 18.98], [0.72, 1.98, 19.0], [-3.78, 7.38, 19.03], [1.96, 6.49, 17.66], [-5.13, 2.82, 28.97], [-0.99, 6.92, 28.98], [-2.27, 2.35, 28.91], [-2.97, 4.89, 27.99], [-3.37, 2.01, 26.51], [-0.88, 2.84, 26.53], [-5.42, 4.09, 26.52], [-2.95, 4.9, 25.35], [-5.03, 2.84, 24.02], [-0.88, 6.98, 24.02], [-2.12, 2.43, 24.02], [-2.95, 4.92, 22.77], [-3.37, 2.01, 21.51], [-0.88, 2.84, 21.53], [-5.43, 4.07, 21.47], [-2.97, 4.9, 20.2], [-5.0, 2.84, 18.96], [-0.86, 6.96, 18.93], [-2.09, 2.43, 19.08], [-3.01, 4.94, 17.66]], "relaxed_positions_A": [[-3.31, 3.31, 6.86], [-1.65, 4.96, 9.22], [-3.31, 3.31, 11.58], [-2.15, 4.08, 14.66], [-2.74, 2.24, 17.07], [-3.31, 6.61, 6.86], [-1.65, 8.26, 9.22], [-3.31, 6.61, 11.58], [-1.79, 8.17, 14.0], [-2.4, 7.84, 17.0], [-3.31, 9.92, 6.86], [-4.96, 4.96, 9.22], [0.0, 0.0, 11.58], [-4.82, 5.35, 14.08], [-5.48, 4.14, 16.72], [0.0, 3.31, 6.86], [1.65, 4.96, 9.22], [0.0, 3.31, 11.58], [0.89, 4.97, 14.16], [1.58, 3.66, 17.09], [0.0, 6.61, 6.86], [-1.65, 1.65, 9.22], [0.0, 6.61, 11.58], [-1.19, 1.0, 14.77], [-0.5, 5.64, 16.72], [-0.08, 4.5, 29.52], [0.76, 1.98, 29.53], [-3.83, 7.34, 29.46], [2.09, 6.57, 28.54], [1.69, 3.69, 27.06], [-2.44, 7.83, 27.08], [-0.37, 5.77, 27.07], [2.11, 6.58, 25.9], [0.03, 4.52, 24.57], [0.86, 2.04, 24.57], [-3.68, 7.41, 24.57], [2.11, 6.58, 23.32], [1.69, 3.7, 22.02], [-2.43, 7.85, 22.01], [-0.37, 5.78, 22.01], [2.11, 6.59, 20.73], [0.02, 4.52, 19.48], [0.84, 2.03, 19.48], [-3.7, 7.41, 19.63], [2.08, 6.51, 18.21], [-5.04, 2.85, 29.52], [-0.9, 6.95, 29.53], [-2.17, 2.38, 29.46], [-2.87, 4.91, 28.54], [-3.27, 2.04, 27.06], [-0.78, 2.87, 27.08], [-5.33, 4.11, 27.07], [-2.85, 4.93, 25.9], [-4.93, 2.86, 24.57], [-0.79, 7.0, 24.57], [-2.03, 2.45, 24.57], [-2.86, 4.94, 23.32], [-3.28, 2.04, 22.01], [-0.79, 2.86, 22.05], [-5.32, 4.1, 22.0], [-2.85, 4.95, 20.74], [-4.92, 2.9, 19.4], [-0.77, 6.99, 19.41], [-1.99, 2.47, 19.64], [-2.95, 4.99, 18.22]], "largest_force_eV_per_A": 0.036}, "notes_on_the_results": {"warnings": ["The joined cell has rearranged, moving an atom of In in In by 1.8 Å, and another search could end elsewhere.", "The calculated cell of In differs in shape from its measured one by over 5%, so the fit and the strains may not be the real crystal's.", "In the joined cell, through much of the slab of In, some distances between neighbours have changed by about 0.6 Å beyond any strain, so it may no longer have the structure that is named."]}, "run_times": ["structure search with the learned potential PET-MAD and D3 (65 atoms): 163 s on 16 vCPUs (AMD EPYC).", "r²SCAN+rVV10 relaxation of a slab in our DFT code, 5 runs (25 to 65 atoms): 35 to 250 s each on 16 vCPUs (AMD EPYC).", "r²SCAN+rVV10 single point of a slab in our DFT code, 5 runs (25 to 65 atoms): 9 to 92 s each on 16 vCPUs (AMD EPYC)."]}